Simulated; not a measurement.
{"property": "binding energies and charge levels of a defect pair", "host": "silicon", "formula": "Si", "space_group": "Fd-3m", "defect": "Sn on a site of Si next to Sn on a site of Si", "symbol": "Sn_Si–Sn_Si", "method": "The defects' values and the gaps are calculated by DFT, and not measured. The main ones are the hybrid HSE06's, with r²SCAN's beside them where those were obtained. The program is the DFT code, a plane-wave PAW code, at 420 eV, with one mean-value k-point in each supercell. In every functional the cell is held at r²SCAN's lattice, and the host's sites and the distances between them are r²SCAN's. At each charge r²SCAN relaxed many starts in the small cell (sites, bonds made or broken, spins and random moves), and the best of those in the main cell. HSE06 then relaxed the best few at the charges that might be stable, with further starts where a carrier might settle on one atom. In the main cell the lowest states' energies add r²SCAN's change from that k-point to a 2×2×2 mesh. Charged cells have Kumagai and Oba's correction (Phys. Rev. B 89, 195205), by our own code, with the static permittivity. Band edges are the perfect crystal's in the same functional, a hybrid's from a coarse mesh plus r²SCAN's change to a fine one, and they aren't shifted to the measured gap. As a check of the size, r²SCAN's lowest structures were relaxed again in the large cell. There is no spin–orbit coupling, dispersion term or vibrational energy. Each run's spin is collinear and fixed. Open shells with no net spin were tried only on dangling bonds in a covalent crystal, or where some moments had turned over by themselves. Holes on separate anions were mostly tried only with parallel spins, so their net spin is undecided.", "known_error": "Against 60 measured levels of pairs, most of them in Si and none a deep one in an oxide, this method's HSE06 missed by 0.09 eV on average and by at most 0.42, so close levels or spins may be in the wrong order, and 14 of the 60 came out metastable or at or beyond a band's edge. Against 18 measured binding energies HSE06 missed by 0.21 eV on average and by at most 0.74, nearly always binding too strongly. Other functionals' values weren't checked against measurements. Levels in wide-gap oxides and nitrides are probably less sure, since they move with the share of exact exchange. The large cell moved about 95% of r²SCAN's levels and bindings by 0.09 eV or less, though it tends to move a layered host's further. Searching 61 defects again, with three times the random moves, found a lower state in HSE06 for 5 of them, by 0.2 to 0.5 eV, and at 7 of 183 stable charges.", "definitions": "The two parts are nearest neighbours of their kinds of site, and an interstitial lies beside its partner or on an atom beside it. A binding energy is the separate parts' energy less the pair's, so it's positive where they attract. At a fixed charge the parts share it in the cheapest way that their counted states allow, which may leave a hole (h⁺) or an electron (e⁻) to the crystal. At a given Fermi level each has its own stable charge, and electrons come and go at that level. A neutral defect is the lowest of its neutral state and its charged ones with their carriers given to the crystal, at the band's edge or self-trapped. Each charge has the lowest sites, shape and spin that were found for it, so a level may join states on unlike sites. Levels are thermodynamic. Stable charges, structures and unlabelled values are HSE06's. A level at or just beyond an edge is of a localised state, and may lie inside the real gap, above all where HSE06's is too narrow. Another functional's values are for the same charges, from its own valence band, and may lie outside its own gap. They're left out where no such state was obtained in it, or its lowest isn't counted. A state isn't counted if a carrier has over 30% of its weight spread on the far half of the atoms, so shallow, hydrogen-like levels are missing, and such a donor or acceptor shows as charged across the gap. Nor is one in which the host breaks down at an extreme charge, by joining its anions with more holes than the parts bring or by further atoms leaving their sites, though most that have a milder charge's shape do count, as do most pairs with v_O at +2. Such states weren't searched in full. A state's energy is its cell's less the perfect cell's, with its electrons exchanged at the valence band's top and no reservoir for its atoms. Its nearest atoms are in Å from its middle. An atom's moment is the spin in its share of the cell, which can be a neighbour's dangling bond's. A small v is a vacancy.", "notes_with_values_in_HSE06_unless_they_name_another_method": [], "band_gap_eV": {"HSE06": 1.14, "r2SCAN": 0.77}, "binding_energies": {"at_fixed_charge": [{"reaction": "Sn_Si(0) + Sn_Si(0) → Sn_Si–Sn_Si(0)", "binding_eV": {"HSE06": -0.09, "r2SCAN": -0.09, "r2SCAN_in_the_large_cell": -0.08}}], "by_fermi_level_in_HSE06": [{"fermi_level": "the valence band's top", "reaction": "Sn_Si(0) + Sn_Si(0) → Sn_Si–Sn_Si(0)", "binding_eV": {"HSE06": -0.09}}, {"fermi_level": "mid-gap", "reaction": "Sn_Si(0) + Sn_Si(0) → Sn_Si–Sn_Si(0)", "binding_eV": {"HSE06": -0.09}}, {"fermi_level": "the conduction band's bottom", "reaction": "Sn_Si(0) + Sn_Si(0) → Sn_Si–Sn_Si(0)", "binding_eV": {"HSE06": -0.09}}], "between_neutral_defects_in_HSE06": {"binding_eV": {"HSE06": -0.09}, "with_their_carriers_in_the_crystal": []}, "further_apart_in_r2SCAN": {"charge": 0, "about": "Some pairings beyond nearest neighbours, on the nearest pair's kinds of site, each relaxed once at its spin, with no search. A negative energy means that it's bound more strongly.", "pairings": [{"sites_apart_Å": 3.85, "energy_above_the_nearest_pair_eV": {"r2SCAN": -0.05}}, {"sites_apart_Å": 4.52, "energy_above_the_nearest_pair_eV": {"r2SCAN": -0.11}}, {"sites_apart_Å": 5.45, "energy_above_the_nearest_pair_eV": {"r2SCAN": -0.09}}]}}, "stable_charges_in_HSE06": [0], "charge_transition_levels": [], "parts_alone": {"Sn_Si": {"stable_charges_in_HSE06": [0], "charge_transition_levels": []}}, "states": [{"method": "HSE06, with r²SCAN's change to the finer mesh in its energy", "charge": 0, "stable_for_fermi_levels_eV": [0.0, 1.14], "net_spin_μB": 0, "structure": "One Sn lies on a 4-fold site of Si, with 3 Si at 2.52 Å and 1 Sn at 2.69 Å. One Sn lies on a 4-fold site of Si, with 3 Si at 2.52 Å and 1 Sn at 2.69 Å. Those two atoms are 2.69 Å apart.", "energy_eV": {"HSE06": -10782.834}, "of_which_Kumagai_Oba_correction_eV": 0, "nearest_atoms": ["Sn -0.78 0.78 -0.78", "Sn 0.78 -0.78 0.78", "Si 2.17 -2.17 -0.79", "Si -2.17 -0.79 -2.17", "Si -2.17 2.17 0.79", "Si 2.17 0.79 2.17", "Si -0.79 -2.17 2.17", "Si 0.79 2.17 -2.17"]}], "search": {"charges_tried": [-2, -1, 0, 1, 2], "r2SCAN_relaxations_in_the_small_cell": 154, "r2SCAN_relaxations_in_the_main_cell": 5, "HSE06_relaxations": 1}, "host_crystal": {"lattice": "relaxed in r²SCAN", "primitive_cell_Å": ["0.0000 2.7221 -2.7221", "-2.7221 -2.7221 0.0000", "0.0000 2.7221 2.7221"], "atoms_Å": ["Si -2.0415 0.6805 -2.0416", "Si -0.6805 2.0416 2.0416"], "static_permittivity_in_r2SCAN_xx_yy_zz": [11.7, 11.7, 11.7], "supercells": {"small": {"atoms": 64, "nearest_image_Å": 10.9}, "main": {"atoms": 216, "nearest_image_Å": 16.3, "matrix": [[-3, -6, -3], [-3, 0, 3], [-3, 0, -3]], "k_point": [0.23, -0.23, -0.25]}, "large": {"atoms": 512, "nearest_image_Å": 21.8}}}, "run_times": ["search of many r²SCAN relaxations, four at a time, in the small cell, 6 runs (64 atoms): 299 to 622 s each on 16 vCPUs (AMD EPYC).", "r²SCAN relaxation, in the main cell, 9 runs: 70 to 227 s each on 8 vCPUs (AMD EPYC).", "HSE06 band edges, in the primitive cell (2 atoms): 7 s on 32 vCPUs (AMD EPYC).", "r²SCAN band edges, in the primitive cell, 2 runs (2 atoms): 6 to 14 s each on 32 vCPUs (AMD EPYC).", "HSE06 relaxation, in the main cell, 2 runs: 7 to 8 s each on one H100.", "r²SCAN single point, in the main cell on 2×2×2 k-points, 6 runs: 87 to 133 s each on 16 vCPUs (AMD EPYC, Intel Xeon).", "r²SCAN single point, in the main cell: 61 s on 8 vCPUs (AMD EPYC).", "r²SCAN relaxation, in the large cell: 113 s on 32 vCPUs (AMD EPYC).", "r²SCAN relaxation, in the large cell: 8 s on one H100."]}